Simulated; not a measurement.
{"formula": "Sc12C5N", "space_group": "C2/m", "property": "Bader charges", "method": {"name": "r²SCAN, with Bader's analysis of the density", "program": "our DFT code", "known_error": "In our tests on over 100 crystals, our DFT code's and VASP's mean charges of an element differed by 0.01 e in the median, and by about 0.3 e at most, in perchlorates, where our DFT code's match a calculation with all the electrons."}, "notes": ["Sites are numbered by element in the order of the structure's list, and are given only where an element's atoms differ by 0.05 e or more.", "A Bader charge is not an oxidation state: in a salt it's usually smaller, and in an alloy it also counts how the atoms share the space.", "Our own script averages the atoms' charges, and gives any maximum of the density on a bond between two like atoms of a non-metal or metalloid to those atoms.", "Electrons between the atoms, as in an electride, count as an atom's unless the density has a maximum there."], "caution": "The crystal's structure or ground state is in some doubt; see the notes after the results.", "values": {"mean_charges_e": {"Sc": 1.22, "C": -2.36, "N": -2.01}, "charges_of_unlike_sites_e": {"Sc1": 1.29, "Sc2": 1.14, "Sc3": 1.29, "Sc4": 1.15}, "mean_basin_volumes_Å3": {"Sc": 16.3, "C": 19.1, "N": 15.6}, "electrons_outside_the_atoms_per_formula_unit": 0.82}, "structure": {"cell": {"a": 5.738, "b": 9.938, "c": 11.229, "beta": 99.8}, "sites": [["Sc", "4i", 0.1326, 0, 0.3888], ["Sc", "4i", 0.297, 0, 0.8887], ["Sc", "8j", 0.1281, 0.3348, 0.3888], ["Sc", "8j", 0.2041, 0.1663, 0.1112], ["C", "2a", 0, 0, 0], ["C", "4g", 0, 0.3332, 0], ["C", "4h", 0, 0.1667, 0.5], ["N", "2d", 0, 0.5, 0.5]], "relaxed_in": "r²SCAN", "starting_structure": "a calculated one from the Alexandria database"}, "ground_state": {"method": "r²SCAN", "program": "our DFT code", "energy_above_hull_meV_per_atom": 14, "magnetic_order": "ferrimagnetic"}, "notes_on_the_results": {"notes": ["The density has maxima away from the nuclei, whose 0.82 electrons per formula unit belong to no atom.", "The basins leave out 3% of the cell, where the density is under 0.001 electrons per bohr³ or belongs to no atom.", "The remaining notes are on the crystal's structure and ground state.", "DFT often gives a metal weak moments that the real one lacks, so this one's may not be real."]}, "run_times": {"this_property": ["Our DFT code, r²SCAN single point with Bader charges (18 atoms, 300 k-points, spin-polarised): 51 s on 16 vCPUs (AMD EPYC)."]}}